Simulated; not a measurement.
{"material": "amorphous SiO₂/largely crystalline HfO₂ with an oxide layer of 75% Yb and 25% Ti", "family": "dipole layers between amorphous silica and largely crystalline hafnia", "design": {"dopant": "Ti", "codopant": "Yb", "share": 75}, "added_cations_1e14_per_cm2": {"Ti": 1.81, "Yb": 5.44}, "method": "Learned potentials made this structure. NEP89 quenched the two films, and PET-MAD relaxed them, and then, with every mass set to 25 u, melted the middle of the stack at 5000 K, held it at 3200 K for 4.5 ps, cooled it to 1400 K in 9 ps and then to 100 K, and relaxed it. r²SCAN in VASP at 420 eV (PAW, Γ point, dipole correction) then relaxed it for up to 12 steps, towards 0.12 eV/Å. Atoms tagged 0 stayed where the potentials put them, and those tagged 2 moved as one body. A threshold shift is the vacuum step of a blank, which is the same stack with a layer of HfO₂, less this stack's. The learned potential is poor for open 4f shells, so it melted Lu in place of Yb, and only the DFT relaxation tells the two apart. There Yb is trivalent, with its 4f electrons held in the core, so their levels are left out of the gap. Our DFT code has no PAW file of Eu, Gd or Yb with 4f in the core, so VASP calculated these cells. The undoped ones are our DFT code's.", "check_against_measurements": "This method missed its check: for six elements, differences between mean shifts were 0.32 V off, where 0.25 was allowed and predicting no change gives 0.44. That supports a large change's direction, and not its size. The other quantities are unchecked. Measured with Ti alone, in other stacks: about +0.25 V for 1 nm of its oxide (Maeng et al., Applied Physics Letters 96, 082905, 2010). No measured shift was compared for Yb.", "limits": "There is no silicon channel, gate metal or fixed charge, and the layer was put at the interface by hand. The potentials have no explicit long-range electrostatics. PET-MAD's energies favour large dipoles more than r²SCAN's do, so it probably exaggerates differences between layers. The slab's free faces can set its gap. The melt's height is fixed by an assumed volume for each oxide, which the added thickness mostly repeats.", "note": "This is one small glass. Its step scatters from glass to glass by 0.6 to 1.2 V, depending on the layer, so only the mean of many is a prediction. A state's shares are of its weight inside VASP's PAW spheres, and another division would give other shares.", "zero_of_the_shifts": "The blank only adds HfO₂ to HfO₂, which should shift nothing, yet its vacuum step lies 0.26 ± 0.05 V from that of the stack with no layer, for an unknown cause. So the zero of these shifts is unsure by about that much, and those from the blank were mostly more negative than the measured ones. This layer's mean shift is negative from the blank and positive from the stack with no layer, so the calculation doesn't show which way it moves a threshold.", "threshold_shift_of_all_cells_V": {"mean": -0.137, "standard_error": 0.068, "cells": 126, "mean_from_the_stack_with_no_layer": 0.123}, "r2SCAN": {"vacuum_step_hafnia_less_silica_eV": -1.901, "slab_gap_eV": 3.614, "highest_filled_state_shares": {"O": 0.91, "Si": 0.01, "Hf": 0.0, "Yb": 0.08, "Ti": 0.0}, "lowest_empty_state_shares": {"O": 0.13, "Si": 0.01, "Hf": 0.02, "Yb": 0.01, "Ti": 0.83}, "threshold_shift_V": 0.903, "largest_force_left_eV_per_angstrom": 0.293, "dopants": {"Ti": {"effective_coordination_number": 3.65, "oxygen_bond_angstrom": 1.863, "share_of_its_oxygens_on_Si": 0.29, "share_of_its_oxygens_on_Hf": 0.71}, "Yb": {"effective_coordination_number": 5.27, "oxygen_bond_angstrom": 2.204, "share_of_its_oxygens_on_Si": 0.48, "share_of_its_oxygens_on_Hf": 0.62}}, "Si_O_Si_bridges": 38, "oxygens_on_one_Si": 20, "O_O_bonds": 0}, "structure_from_the_learned_potentials": {"cell_angstrom": [10.5, 10.5, 29.0], "elements": "O O Si Si Si Si O Si O O O Si O O O O O O O O Si Si Si Si O O O O O O O Si O O O O O O Si O Si O O O Si Si Si Si O O Si Si Si O O O Si O O O O O O Si Si Si O O O O O O Hf O O O Hf O Hf O O Hf Hf O Hf O O O O Hf O Hf Hf O O O O O O O O O O O O O O O O Hf O O Hf Hf O Hf O O O O Hf Hf Hf O Hf Hf Hf Hf O O O O O O Hf O O O O Hf Hf O O Hf O Yb O Yb O O O O O Yb Ti O Yb O Ti O O O O Yb Yb", "tags": "010000111110011101010010010000100010011011011011111011111011000100110000112111222221222122211122112221212111111212222112121212211211222112112121111111111111111111111", "positions_angstrom": [[1.488, 1.186, 6.926], [3.545, 1.312, 10.051], [5.208, 3.607, 6.27], [2.001, 6.512, 8.491], [0.108, 1.765, 7.62], [2.524, 10.424, 6.7], [9.648, 3.789, 16.382], [10.02, 4.576, 14.969], [4.162, 3.148, 11.733], [4.312, 0.379, 12.329], [6.702, 3.309, 15.808], [10.142, 4.735, 7.92], [2.964, 9.984, 8.219], [9.178, 7.479, 9.971], [4.662, 9.478, 10.152], [7.879, 3.11, 18.187], [0.076, 7.246, 5.126], [8.722, 4.993, 14.175], [6.92, 10.474, 6.138], [7.84, 9.643, 13.596], [5.449, 0.636, 6.472], [6.545, 5.991, 6.412], [4.533, 4.727, 11.643], [3.738, 6.014, 6.135], [5.057, 3.62, 7.886], [6.694, 3.824, 9.816], [7.717, 6.801, 5.656], [5.443, 2.107, 5.793], [2.614, 6.814, 5.302], [1.752, 9.341, 5.768], [2.265, 7.055, 9.968], [5.653, 4.68, 8.95], [9.348, 0.839, 7.111], [1.266, 7.563, 7.495], [7.466, 9.241, 10.918], [9.539, 5.99, 7.1], [3.376, 6.123, 7.72], [5.675, 8.892, 12.706], [8.225, 3.568, 10.188], [9.103, 8.836, 6.241], [4.41, 9.34, 11.743], [0.351, 1.74, 9.219], [10.342, 3.314, 7.14], [8.429, 1.976, 9.987], [3.872, 7.141, 16.714], [9.23, 7.217, 6.056], [3.494, 1.682, 11.653], [7.315, 8.642, 12.408], [4.636, 5.219, 10.082], [9.192, 4.464, 9.218], [9.8, 1.154, 10.329], [4.172, 0.146, 9.097], [0.988, 0.567, 16.598], [8.5, 4.162, 11.659], [3.172, 8.326, 12.033], [5.857, 3.098, 19.69], [2.346, 6.981, 11.574], [7.96, 9.428, 8.336], [2.158, 1.709, 12.51], [9.765, 10.07, 10.071], [6.523, 4.466, 5.844], [3.907, 4.44, 5.707], [3.986, 0.092, 5.952], [8.606, 8.962, 9.77], [1.427, 7.761, 5.878], [8.323, 10.082, 6.909], [7.929, 7.209, 12.597], [3.217, 5.649, 12.136], [5.176, 6.732, 5.945], [1.083, 5.178, 8.531], [6.45, 5.825, 8.062], [5.37, 0.556, 8.092], [9.094, 9.613, 18.514], [0.148, 10.173, 14.273], [7.595, 4.349, 22.051], [2.954, 6.698, 15.471], [0.452, 1.639, 13.59], [9.329, 5.711, 20.177], [7.596, 8.13, 23.43], [0.601, 6.884, 21.849], [4.096, 4.355, 22.061], [5.846, 5.466, 22.335], [4.094, 8.133, 23.436], [10.076, 3.217, 19.465], [5.846, 0.222, 22.343], [0.596, 4.354, 22.061], [9.345, 1.584, 23.823], [4.235, 2.983, 17.682], [2.345, 1.589, 23.83], [4.095, 2.885, 23.454], [5.846, 1.586, 23.821], [9.373, 4.606, 18.284], [7.599, 6.952, 19.69], [0.475, 5.86, 15.251], [2.346, 9.282, 23.867], [2.346, 4.034, 23.874], [4.717, 0.75, 15.176], [2.676, 7.551, 17.84], [9.342, 4.03, 23.872], [0.598, 9.608, 22.051], [4.088, 1.636, 21.868], [5.824, 5.982, 20.172], [2.344, 6.839, 23.814], [2.55, 2.956, 19.969], [7.594, 1.632, 21.865], [1.49, 1.104, 18.049], [9.21, 8.212, 20.011], [7.281, 8.574, 18.52], [7.677, 5.712, 18.118], [7.466, 1.776, 19.769], [6.564, 1.734, 13.273], [4.084, 6.884, 21.85], [0.435, 7.086, 19.764], [0.598, 8.132, 23.435], [5.848, 9.277, 23.862], [2.346, 0.227, 22.348], [7.596, 9.604, 22.044], [4.1, 0.491, 17.993], [9.113, 1.69, 14.65], [4.094, 9.609, 22.051], [2.662, 9.641, 18.527], [0.596, 2.884, 23.455], [4.22, 1.918, 19.582], [9.347, 6.834, 23.802], [0.946, 1.909, 19.842], [9.346, 5.465, 22.334], [2.345, 5.472, 22.339], [4.028, 6.77, 19.618], [4.619, 6.017, 17.681], [5.849, 4.031, 23.873], [1.631, 1.614, 15.533], [2.397, 0.255, 20.235], [5.844, 6.837, 23.801], [0.597, 1.636, 21.868], [7.596, 2.882, 23.451], [2.24, 6.084, 20.184], [9.334, 0.53, 20.064], [9.344, 9.275, 23.86], [9.365, 8.708, 16.371], [8.119, 2.055, 16.393], [9.347, 0.221, 22.344], [5.879, 0.581, 20.176], [7.594, 6.878, 21.847], [3.611, 2.164, 15.986], [4.85, 8.358, 16.42], [0.837, 7.595, 16.461], [0.948, 6.655, 12.292], [5.984, 4.263, 17.761], [0.558, 3.689, 14.028], [7.621, 0.638, 18.075], [3.542, 3.709, 14.889], [1.778, 9.655, 16.52], [0.661, 8.865, 18.727], [9.4, 6.193, 11.631], [6.088, 0.306, 14.03], [9.865, 0.574, 16.825], [7.133, 3.816, 13.527], [10.106, 1.476, 11.851], [9.067, 10.034, 15.065], [4.276, 8.672, 19.374], [0.158, 6.186, 17.988], [5.718, 5.015, 12.636], [7.178, 0.255, 15.7], [5.86, 9.833, 17.474], [2.281, 5.168, 14.158]]}, "structure_after_r2SCAN": {"cell_angstrom": [10.5, 10.5, 29.0], "elements": "O O Si Si Si Si O Si O O O Si O O O O O O O O Si Si Si Si O O O O O O O Si O O O O O O Si O Si O O O Si Si Si Si O O Si Si Si O O O Si O O O O O O Si Si Si O O O O O O Hf O O O Hf O Hf O O Hf Hf O Hf O O O O Hf O Hf Hf O O O O O O O O O O O O O O O O Hf O O Hf Hf O Hf O O O O Hf Hf Hf O Hf Hf Hf Hf O O O O O O Hf O O O O Hf Hf O O Hf O Yb O Yb O O O O O Yb Ti O Yb O Ti O O O O Yb Yb", "tags": "010000111110011101010010010000100010011011011011111011111011000100110000112111222221222122211122112221212111111212222112121212211211222112112121111111111111111111111", "positions_angstrom": [[1.488, 1.186, 6.926], [3.568, 1.375, 9.997], [5.208, 3.607, 6.27], [2.001, 6.512, 8.491], [0.108, 1.765, 7.62], [2.524, 10.424, 6.7], [9.738, 4.239, 16.243], [10.116, 4.982, 14.818], [4.222, 3.268, 11.674], [4.252, 0.532, 12.333], [6.818, 3.716, 15.706], [10.142, 4.735, 7.92], [2.964, 9.984, 8.219], [9.139, 7.531, 10.064], [4.674, 9.541, 10.194], [8.026, 3.612, 18.06], [0.076, 7.246, 5.126], [8.837, 5.341, 13.96], [6.92, 10.474, 6.138], [7.886, 9.914, 13.55], [5.449, 0.636, 6.472], [6.545, 5.991, 6.412], [4.575, 4.847, 11.608], [3.738, 6.014, 6.135], [5.057, 3.62, 7.886], [6.677, 3.85, 9.856], [7.717, 6.801, 5.656], [5.443, 2.107, 5.793], [2.614, 6.814, 5.302], [1.752, 9.341, 5.768], [2.281, 7.127, 9.939], [5.653, 4.68, 8.95], [9.348, 0.839, 7.111], [1.266, 7.563, 7.495], [7.444, 9.379, 10.91], [9.539, 5.99, 7.1], [3.376, 6.123, 7.72], [5.689, 9.111, 12.752], [8.222, 3.603, 10.175], [9.103, 8.836, 6.241], [4.406, 9.487, 11.783], [0.348, 1.763, 9.218], [10.342, 3.314, 7.14], [8.41, 2.007, 9.983], [4.006, 7.669, 16.544], [9.23, 7.217, 6.056], [3.503, 1.829, 11.568], [7.317, 8.853, 12.424], [4.644, 5.304, 10.043], [9.163, 4.467, 9.177], [9.788, 1.197, 10.323], [4.172, 0.146, 9.097], [1.05, 1.013, 16.39], [8.533, 4.235, 11.63], [3.179, 8.452, 12.047], [5.99, 3.623, 19.53], [2.378, 7.115, 11.535], [7.96, 9.428, 8.336], [2.136, 1.968, 12.363], [9.758, 10.111, 10.083], [6.523, 4.466, 5.844], [3.907, 4.44, 5.707], [3.986, 0.092, 5.952], [8.589, 9.011, 9.788], [1.427, 7.761, 5.878], [8.323, 10.082, 6.909], [7.913, 7.428, 12.674], [3.277, 5.802, 12.095], [5.176, 6.732, 5.945], [1.083, 5.178, 8.531], [6.45, 5.825, 8.062], [5.37, 0.556, 8.092], [9.218, 10.119, 18.388], [0.229, 10.646, 14.302], [7.737, 4.936, 21.857], [3.042, 7.19, 15.342], [0.49, 2.037, 13.477], [9.47, 6.235, 20.003], [7.738, 8.717, 23.236], [0.742, 7.47, 21.654], [4.237, 4.942, 21.866], [5.988, 6.052, 22.14], [4.235, 8.72, 23.242], [10.256, 3.766, 19.277], [5.988, 0.808, 22.149], [0.737, 4.941, 21.866], [9.487, 2.171, 23.629], [4.35, 3.52, 17.568], [2.486, 2.176, 23.636], [4.237, 3.472, 23.26], [5.987, 2.173, 23.626], [9.509, 5.124, 18.111], [7.747, 7.455, 19.516], [0.544, 6.279, 15.136], [2.487, 9.868, 23.673], [2.487, 4.62, 23.679], [4.799, 1.237, 15.103], [2.816, 8.086, 17.682], [9.484, 4.616, 23.678], [0.74, 10.195, 21.856], [4.23, 2.222, 21.673], [5.956, 6.544, 19.994], [2.486, 7.425, 23.62], [2.661, 3.472, 19.772], [7.736, 2.218, 21.671], [1.594, 1.595, 17.839], [9.355, 8.714, 19.839], [7.415, 9.075, 18.398], [7.812, 6.205, 17.962], [7.581, 2.309, 19.601], [6.6, 1.957, 13.107], [4.225, 7.471, 21.656], [0.578, 7.6, 19.582], [0.739, 8.718, 23.241], [5.989, 9.864, 23.668], [2.487, 0.814, 22.154], [7.737, 10.191, 21.85], [4.179, 1.04, 17.812], [9.124, 2.172, 14.515], [4.236, 10.195, 21.856], [2.756, 10.178, 18.35], [0.737, 3.471, 23.261], [4.336, 2.466, 19.417], [9.488, 7.421, 23.608], [1.071, 2.42, 19.638], [9.487, 6.052, 22.14], [2.487, 6.058, 22.145], [4.176, 7.335, 19.434], [4.758, 6.548, 17.515], [5.99, 4.618, 23.679], [1.705, 2.075, 15.357], [2.539, 0.802, 20.052], [5.985, 7.424, 23.607], [0.739, 2.223, 21.674], [7.737, 3.469, 23.257], [2.398, 6.657, 20.008], [9.471, 1.072, 19.899], [9.486, 9.861, 23.666], [9.471, 9.152, 16.313], [8.246, 2.485, 16.3], [9.489, 0.808, 22.149], [5.992, 1.111, 19.996], [7.736, 7.464, 21.652], [3.661, 2.583, 15.952], [4.986, 8.889, 16.238], [0.978, 8.043, 16.29], [0.998, 6.809, 12.295], [6.114, 4.757, 17.595], [0.659, 4.089, 13.895], [7.718, 1.129, 17.956], [3.644, 4.117, 14.846], [1.877, 10.117, 16.374], [0.802, 9.388, 18.609], [9.368, 6.301, 11.782], [6.1, 0.598, 13.987], [9.936, 1.044, 16.721], [7.238, 4.003, 13.46], [10.094, 1.574, 11.832], [9.076, 10.411, 14.98], [4.441, 9.237, 19.14], [0.302, 6.685, 17.824], [5.78, 5.162, 12.573], [7.275, 0.663, 15.613], [5.94, 10.304, 17.466], [2.373, 5.545, 14.123]]}, "run_times": ["melt and quench of 2 cells with the learned potential PET-MAD, 64 runs (165 atoms): 2,220 to 6,643 s each on 4 vCPUs (AMD EPYC, Intel Xeon).", "r²SCAN relaxation in VASP, 127 runs (165 atoms): 1,233 to 15,288 s each on 16 vCPUs (AMD EPYC, Intel Xeon).", "HSE06 single point in VASP, 4 runs (165 atoms): 1,239 to 1,842 s each on 16 vCPUs (AMD EPYC, Intel Xeon)."]}